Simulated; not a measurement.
{"formula": "La6Bi3TeSe2", "space_group": "C2/m", "property": "Bader charges", "method": {"name": "r²SCAN+rVV10, with Bader's analysis of the density", "program": "our DFT code", "known_error": "In our tests on over 100 crystals, our DFT code's and VASP's mean charges of an element differed by 0.01 e in the median, and by about 0.3 e at most, in perchlorates, where our DFT code's match a calculation with all the electrons."}, "notes": ["A Bader charge is not an oxidation state: in a salt it's usually smaller, and in an alloy it also counts how the atoms share the space.", "Our own script averages the atoms' charges, and gives any maximum of the density on a bond between two like atoms of a non-metal or metalloid to those atoms.", "Electrons between the atoms, as in an electride, count as an atom's unless the density has a maximum there.", "The values leave out spin–orbit coupling."], "structure": {"cell": {"a": 19.745, "b": 4.554, "c": 9.058, "beta": 102.8}, "sites": [["La", "4i", 0.1691, 0, 0.5964], ["La", "4i", 0.1707, 0, 0.0751], ["La", "4i", 0.4942, 0, 0.2458], ["Bi", "2a", 0, 0, 0], ["Bi", "4i", 0.3363, 0, 0.6672], ["Te", "2c", 0, 0, 0.5], ["Se", "4i", 0.332, 0, 0.1653]], "relaxed_in": "r²SCAN+rVV10", "starting_structure": "a calculated one from the Alexandria database"}, "values": {"mean_charges_e": {"La": 1.54, "Bi": -1.61, "Te": -1.41, "Se": -1.5}, "mean_basin_volumes_Å3": {"La": 24.7, "Bi": 45.2, "Te": 42.1, "Se": 35.7}}, "ground_state": {"method": "r²SCAN+rVV10", "program": "our DFT code", "energy_above_hull_meV_per_atom": 32, "magnetic_order": "none"}, "run_times": {"this_property": ["Our DFT code, r²SCAN+rVV10 single point with Bader charges (12 atoms, 240 k-points): 31 s on 16 vCPUs (AMD EPYC)."]}}